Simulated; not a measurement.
{"formula": "Ba2Mg3ZnSn4", "space_group": "P-4m2", "property": "electric field gradients and quadrupole couplings", "method": {"name": "r²SCAN", "program": "dft", "known_error": "In our tests on 74 crystals, 83 quadrupole couplings of various elements lay typically 10% from the measured ones, and within 25% four times in five, though small ones can be far off."}, "notes": ["The gradients are for atoms at rest. Vzz is the tensor's principal value of largest size. A coupling is the size of eQVzz/h, for the isotope's tabulated quadrupole moment Q (Stone, IAEA, INDC(NDS)-0833, 2021). A site's number counts its element's sites in the structure's order.", "Spin–orbit coupling is left out, which can move the gradients at and beside Sn. In our tests it moved some heavy elements' by next to nothing, and Bi's in Bi₂Se₃ by over half."], "structure": {"cell": {"a": 4.859, "c": 11.996}, "sites": [["Ba", "2g", 0, 0.5, 0.2437], ["Mg", "1a", 0, 0, 0], ["Mg", "2g", 0, 0.5, 0.6365], ["Zn", "1b", 0.5, 0.5, 0], ["Sn", "1c", 0.5, 0.5, 0.5], ["Sn", "1d", 0, 0, 0.5], ["Sn", "2g", 0, 0.5, 0.871]], "relaxed_in": "r²SCAN", "starting_structure": "a calculated one from the Alexandria database"}, "values": {"sites": {"Ba": {"Vzz_1e21_V_per_m2": 3.48, "asymmetry": 0.28, "isotope": "137Ba", "quadrupole_coupling_size_MHz": 19.9, "highest_NQR_line_MHz": 10.1}, "Mg1": {"Vzz_1e21_V_per_m2": -0.57, "asymmetry": 0.0, "isotope": "25Mg", "quadrupole_coupling_size_MHz": 2.74, "highest_NQR_line_MHz": 0.821}, "Mg2": {"Vzz_1e21_V_per_m2": -0.98, "asymmetry": 0.01, "isotope": "25Mg", "quadrupole_coupling_size_MHz": 4.74, "highest_NQR_line_MHz": 1.42}, "Zn": {"Vzz_1e21_V_per_m2": -0.75, "asymmetry": 0.0, "Vzz_axis": "along c", "isotope": "67Zn", "quadrupole_coupling_size_MHz": 2.23, "highest_NQR_line_MHz": 0.668}, "Sn1": {"Vzz_1e21_V_per_m2": -22.8, "asymmetry": 0.0}, "Sn2": {"Vzz_1e21_V_per_m2": -23.7, "asymmetry": 0.0}, "Sn3": {"Vzz_1e21_V_per_m2": 9.06, "asymmetry": 0.66}}}, "ground_state": {"method": "r²SCAN", "program": "dft", "energy_above_hull_meV_per_atom": 46, "magnetic_order": "none"}, "notes_on_the_results": {"notes": ["At Ba, Mg1, Mg2, Sn1, Sn2 and Sn3, a coarser mesh of k-points may change the gradient by up to a quarter, or by 0.04 × 10²¹ V/m² where it is small."]}, "run_times": {"this_property": ["r²SCAN single point with electric field gradients, 2 runs (10 atoms): 18 s (726 k-points) and 29 s (1,440 k-points) on 16 vCPUs (AMD EPYC)."]}}